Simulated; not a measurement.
{"formula": "Sr2Ga3Ge", "space_group": "Pmm2", "property": "relaxed structure and formation energy", "method": {"name": "r²SCAN", "program": "dft", "known_error": "On alloys and other crystals with few anions or none in our tests, it missed measured formation enthalpies by 0.05 eV per atom and volumes by 1.5% on average. Its competing phases and elements may have used any of our builds. Put on one zero, their energies agreed within 0.13 meV per atom in nine of ten, but about one magnetic run in fifty ended in another state."}, "notes": ["A learned potential took the relaxation's first steps, and DFT finished it. No distortion of lower symmetry was looked for, except any that an order of spins or orbitals brings, so the crystal may be unstable against one.", "The hull is built from a list of measured and predicted phases of these elements, in the same method. Most of those were relaxed by a learned potential and then loosely by DFT, which in a few left the potential's cell as it was.", "The states at the Fermi level are averaged over about 0.1 eV.", "A label such as Sr1 counts that element's sites, in the structure's order.", "The formation energy is relative to fcc Sr (ferromagnetic in r²SCAN, unlike the real metal; the moments lower that metal by about 8 meV per Sr atom), α-Ga and diamond Ge."], "values": {"formation_energy_eV_per_atom": -0.642, "energy_above_hull_meV_per_atom": 5, "cohesive_energy_eV_per_atom": 3.31, "band_gap_eV": 0.0, "states_at_fermi_level_per_eV_per_atom": 0.26, "unenhanced_sommerfeld_coefficient_mJ_per_K2_per_mol_of_atoms": 0.61, "density_g_per_cm3": 5.02, "volume_Å3_per_atom": 25.19, "magnetic_order": "none", "dimensions_of_bonding": 3, "is_polar": true, "nearest_neighbours_Å": {"Ga–Ga": 2.44, "Ga–Ge": 2.49, "Sr–Ga": 3.41, "Sr–Ge": 3.42}, "neighbours": {"Sr1": "4 Ge at 3.42 Å and 8 Ga (2 at 3.42, 2 at 3.44 and 4 at 3.45 Å)", "Sr2": "10 Ga (6 at 3.41 and 4 at 3.45 Å) and 2 Ge at 3.43 Å", "Ga1": "1 Ga at 2.46 Å, 2 Ge at 2.51 Å and 6 Sr (4 at 3.41 and 2 at 3.44 Å)", "Ga2": "3 Ga (2 at 2.44 and 1 at 2.46 Å) and 6 Sr (2 at 3.42 and 4 at 3.45 Å)", "Ga3": "2 Ga at 2.44 Å, 1 Ge at 2.49 Å and 6 Sr (2 at 3.41 and 4 at 3.45 Å)", "Ge": "3 Ga (1 at 2.49 and 2 at 2.51 Å) and 6 Sr (4 at 3.42 and 2 at 3.43 Å)"}, "lowest_mixture_of_other_formulas": [{"formula": "Sr3Ga4Ge2", "space_group": "C2/m", "share_of_atoms": 0.75, "formation_energy_eV_per_atom": -0.642, "structure_is_from": "Alexandria"}, {"formula": "SrGa2", "space_group": "P6/mmm", "share_of_atoms": 0.25, "formation_energy_eV_per_atom": -0.602, "structure_is_from": "the Materials Project"}], "energy_above_that_mixture_meV_per_atom": -10}, "structure": {"cell": {"a": 4.294, "b": 4.747, "c": 7.415}, "sites": [["Sr", "1a", 0, 0, 0], ["Sr", "1c", 0.5, 0, 0.4953], ["Ga", "1b", 0, 0.5, 0.3364], ["Ga", "1b", 0, 0.5, 0.6683], ["Ga", "1d", 0.5, 0.5, 0.8256], ["Ge", "1d", 0.5, 0.5, 0.1612]], "relaxed_in": "r²SCAN", "before_relaxation": {"source": "a calculated one from the Alexandria database", "space_group": "Pmm2", "cell": {"a": 4.354, "b": 4.742, "c": 7.489}, "sites": [["Sr", "1a", 0, 0, 0], ["Sr", "1c", 0.5, 0, 0.4937], ["Ga", "1b", 0, 0.5, 0.3354], ["Ga", "1b", 0, 0.5, 0.6675], ["Ga", "1d", 0.5, 0.5, 0.825], ["Ge", "1d", 0.5, 0.5, 0.1608]]}}, "notes_on_the_results": {"notes": ["The crystal lies 5 meV per atom above another structure of this formula, one from OQMD in space group Fmmm. That structure has a formation energy of −0.647 eV per atom and 25.1 Å³ per atom, and is listed with 12 atoms in its primitive cell. On its own mesh of k-points, that structure's gap is zero in r²SCAN.", "No moments survive from a start with parallel spins."]}, "run_times": {"relaxation_and_ground_state": ["The learned potential PET-MAD, first guess at the structure, which DFT may not use (6 atoms): 17 s on 4 vCPUs (AMD EPYC).", "r²SCAN single point, 4 runs (6 atoms): from 11 s (216 k-points, light settings) to 23 s (576 k-points) on 4 vCPUs (AMD EPYC), summing to 62 s.", "r²SCAN relaxation (6 atoms, 252 k-points, 5 steps): 21 s on 4 vCPUs (AMD EPYC).", "r²SCAN single point with band energies (6 atoms, 288 k-points, bands at 254 k-points): 7 s on 16 vCPUs (AMD EPYC).", "Together these used 8.5 vCPU-minutes."]}}